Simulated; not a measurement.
{"formula": "CaIr2Ga2", "space_group": "P4/nmm", "property": "Bader charges", "method": {"name": "r²SCAN, with Bader's analysis of the density", "program": "our DFT code", "known_error": "In our tests on over 100 crystals, our DFT code's and VASP's mean charges of an element differed by 0.01 e in the median, and by about 0.3 e at most, in perchlorates, where our DFT code's match a calculation with all the electrons."}, "notes": ["Sites are numbered by element in the order of the structure's list, and are given only where an element's atoms differ by 0.05 e or more.", "A Bader charge is not an oxidation state: in a salt it's usually smaller, and in an alloy it also counts how the atoms share the space.", "Our own script averages the atoms' charges, and gives any maximum of the density on a bond between two like atoms of a non-metal or metalloid to those atoms.", "Electrons between the atoms, as in an electride, count as an atom's unless the density has a maximum there.", "The values leave out spin–orbit coupling."], "structure": {"origin_choice": 2, "cell": {"a": 4.237, "c": 10.121}, "sites": [["Ca", "2c", 0.25, 0.25, 0.2383], ["Ir", "2a", 0.75, 0.25, 0], ["Ir", "2c", 0.25, 0.25, 0.6289], ["Ga", "2b", 0.75, 0.25, 0.5], ["Ga", "2c", 0.25, 0.25, 0.8727]], "relaxed_in": "r²SCAN", "starting_structure": "a calculated one from the Open Quantum Materials Database"}, "values": {"mean_charges_e": {"Ca": 1.46, "Ir": -1.23, "Ga": 0.5}, "charges_of_unlike_sites_e": {"Ir1": -1.0, "Ir2": -1.46, "Ga1": 0.54, "Ga2": 0.47}, "mean_basin_volumes_Å3": {"Ca": 13.3, "Ir": 24.9, "Ga": 13.9}}, "ground_state": {"method": "r²SCAN", "program": "our DFT code", "energy_above_hull_meV_per_atom": 0, "magnetic_order": "none"}, "run_times": {"this_property": ["Our DFT code, r²SCAN single point with Bader charges (10 atoms, 486 k-points): 35 s on 4 vCPUs (AMD EPYC)."]}}